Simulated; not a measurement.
{"formula": "Zr3N4", "space_group": "Pnma", "property": "point defect", "of": {"defect": "interstitial Li"}, "method": {"name": "r²SCAN supercell at one k-point, searched from several starting structures in PBEsol, corrected for its size, and set against HSE06's band edges", "program": "VASP 6.6.1, with our DFT code for the band edges and the permittivity, and pydefect 0.10.1 for the correction", "known_error": "This sort of defect wasn't checked systematically, but donors' levels deeper than 0.1 eV were 0.4 eV from measured ones on average, and anion vacancies' 0.6 eV; formation energies were 0.5 eV off for Schottky and Frenkel pairs, nearly all in halides, and a like calculation of neutral oxygen vacancies was 0.8 eV off."}, "notes": ["Charges from +1 to −1 were calculated, in a supercell of 84 atoms whose images lie 9.8 Å apart. There, at one mean-value k-point, away from Γ, VASP relaxed eight defect structures with PBEsol, and then, with r²SCAN, the best at each charge that the defect held. A relaxation stops, often at its first step in the second functional, once it is predicted to gain under 4 meV more in the first or 8 meV in the second, and that gain is counted. One that runs out of steps may have up to 50 meV left. The size correction (after Kumagai and Oba) uses a static permittivity of 46 to 70 by axis.", "Only its likeliest places were calculated, so a lower one may have been missed. Only the nearest neighbours are listed, so longer bonds may be left out.", "The remaining notes are on the crystal's structure and ground state.", "The gap in r²SCAN is typically 20 to 30% too narrow, by our tests."], "structure": {"cell": {"a": 9.797, "b": 3.282, "c": 10.817}, "sites": [["Zr", "4c", 0.0691, 0.25, 0.1249], ["Zr", "4c", 0.1069, 0.25, 0.5935], ["Zr", "4c", 0.2308, 0.25, 0.8529], ["N", "4c", 0.006, 0.25, 0.7745], ["N", "4c", 0.2624, 0.25, 0.2151], ["N", "4c", 0.3567, 0.25, 0.4819], ["N", "4c", 0.397, 0.25, 0.9723]], "relaxed_in": "r²SCAN", "starting_structure": "a calculated one from the Materials Project"}, "values": {"host_band_gap_eV": 1.98, "stable_charges": [1, 0], "transition_levels": [{"charges": "+1/0", "above_valence_band_eV": 1.98, "below_conduction_band_eV": 0.01, "kind": "shallow donor"}], "formation_energy_with_fermi_level_at_valence_band_top_eV": {"+1": 0.35, "0": 2.33}, "formation_energy_with_fermi_level_in_mid_gap_eV": 1.35, "growth_for_these_energies": {"chemical_potentials_from_elements_at_0_K_eV": {"Li": -1.59}, "in_equilibrium_with": ["solid Zr₄N₅ from OQMD", "solid LiZr₄N₅ from Alexandria"]}}, "ground_state": {"method": "r²SCAN", "program": "our DFT code", "energy_above_hull_meV_per_atom": 0, "magnetic_order": "none"}, "notes_on_the_results": {"notes": ["Aligned by the mean electrostatic potential, HSE06's valence-band top lies 0.42 eV below r²SCAN's, and its conduction-band bottom 0.15 eV above r²SCAN's, whose gap is 1.41 eV with the supercell's settings. Unless it is said below, a deep level stays put while those edges move, so its depth changes by that edge's shift.", "The level (+1/0) is shallow: no deeper state of its electron was found by a search that began in PBEsol, and a hydrogen-like model with a calculated band mass of 1.7 free-electron masses binds it by under 0.01 eV.", "At a charge of +1, it has 5 N at 2.15 Å and 1 Zr at 2.48 Å.", "By these energies the crystal can't form from N₂ at 1000 K and 1 bar (−1.03 eV for N), so the growth that needs the least of that gas is taken, whether or not it is the best. From its element at 0 K, whatever else that would form, it costs 1.59 eV less."]}, "run_times": {"this_property": ["Our DFT code, r²SCAN single point (28 atoms, 32 k-points): 14 s on 4 vCPUs (AMD EPYC).", "Our DFT code, HSE06 single point with band energies (28 atoms, 48 k-points, bands at 1 k-point): 4.0 min on 16 vCPUs (AMD EPYC).", "Our DFT code, r²SCAN single point with band energies (28 atoms, 81 k-points, bands at 4 k-points): 9 s on 16 vCPUs (AMD EPYC).", "Our DFT code, r²SCAN DFPT Γ-point phonons, permittivity and Born charges with their ground state (28 atoms, 84 k-points, further k-points of its own for the field's response): 3.0 min on 16 vCPUs (AMD EPYC).", "pydefect, finite-size charge corrections, 8 runs: 2 to 3 s each on 4 vCPUs (AMD EPYC), summing to 19 s.", "Its runs, timed or not, include those on the perfect crystal, and any on an element, but not those behind its hull of competing phases."]}}